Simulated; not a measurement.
{"fragment": "SiH3", "formula": "SiH3", "covered_by": "Si*, 20 in the cell, or 14.8 a nm²", "face": "Mo₃Si(110)", "about": "Part of a network of reactions for the thermal atomic layer deposition of Mo3Si on itself. The slab was cut from the crystal at rev-vdW-DF2's lattice (a = 4.891 Å), and is 6.7 Å thick, with its lowest 44% of atoms held and Si outermost. In rev-vdW-DF2 it had the lowest surface energy of 15 endings of 5 low-index faces that aren't polar, each in its smallest cell, at chemical potentials midway between those of the film's equilibria with its two neighbouring solids. In rev-vdW-DF2's tests of this slab with Cl, CO and an adatom, a finer k-mesh than the energies' moved an energy of adsorption by up to 0.008 eV (0.5%), a wider cell (where the site was the same) by 0.005 eV (0.3%), and more held layers by 0.05 eV (3.1%), where the percentages are of those energies' mean size.", "method": "Plane-wave PAW DFT in our DFT code. rev-vdW-DF2 made the structures and vibrations, from starts that learned potentials proposed, and r²SCAN+rVV10, optB88-vdW and RPBE are single points on those structures. optB88-vdW is close kin to rev-vdW-DF2, so their agreement shows little. RPBE has no dispersion, so it binds large fragments too weakly, to the slab and to each other. A star marks what is adsorbed. Energies are electronic, with no zero-point energy unless they say so. PET-MAD ran with D3 dispersion. The slab is Mo48Si24, with its lowest 32 atoms held, in a cell of 1.35 nm² by 25 Å, with a dipole correction. Its k-mesh is 2×2 shifted for structures and 3×3 shifted for energies, which are extrapolated from a Gaussian smearing of 0.2 eV. Each energy had a search for lower electronic states. rev-vdW-DF2's also tested for a magnet, and the other methods have spin only where it found one. In a bond or a structure the slab's atoms are marked (s) and the layer's (l), and z is from the slab's highest atom under the layer alone. Atoms count as bonded within 1.22 times the sum of their covalent radii plus 0.1 Å, and hollows of different stacking aren't told apart. Wavenumbers are with the slab held still, so by the reduced mass the stretch of a bond to one of its atoms is too low, by up to about half where that atom is much the lighter. The layer is held still too, so the stretch of a heavy atom's bond to one of its light atoms can be several times too low. The layer serves as the surface. Its atoms stay near their places in the lowest arrangement found in which all touch the slab, and none of the slab's moves by over about 1.8 Å. Each energy is taken against that layer alone. Whatever the equation names is added to the whole layer. Whether such a layer would form, or last at a process's temperature, isn't tested here.", "the_layer_alone_in_rev-vdW-DF2": {"copies_by_their_bonds": {"Si to 3 Mo and 2 Si": 8, "Si to 2 Mo and 1 Si": 4, "Si to 1 Mo and 1 Si": 4, "Si to 2 Mo and 2 Si": 2, "Si to 1 Mo": 2}, "contacts_of_bonding_length_between_copies": {"Si–Si": 27}}, "known_errors": ["Against 9 binding energies of H, O and small molecules on Ru, Rh and Ir, derived from measurements, the mean absolute error was 0.33 eV (29% of the mean size) in rev-vdW-DF2, 0.49 (43%) in r²SCAN+rVV10, 0.33 (29%) in optB88-vdW and 0.29 (25%) in RPBE. In rev-vdW-DF2, all of them were too strong. RPBE's error is mostly that of NH₃ and two alkanes, which it binds too weakly or not at all. In rev-vdW-DF2, 7 differences between them of over 0.2 eV (0.61 on average) were 25% off, and 100% had the right sign. So rev-vdW-DF2 missed our pass mark (0.2 eV and 25%, with differences under 50% off and 85% right in sign). Trends between faces are barely tested. No measured case had a halogen, a precursor or a large ligand, or was on Mo or a compound.", "That check is of clean faces. Among spectators only two values were checked, water's binding among O on Ru and CO's barrier to burning among O on Rh (with 0.44 of a layer, against the measured 0.5), and the mean absolute error was 0.18 eV (20% of the mean size) in rev-vdW-DF2, 0.33 (37%) in r²SCAN+rVV10, 0.18 (21%) in optB88-vdW and 0.27 (30%) in RPBE. These are too few for a pass.", "A lower arrangement may exist. A fragment that is no step's reactant has seldom had such a start.", "Of 161 random states and tops on covered faces, a search twice as long from another seed found one lower by over 0.1 eV for 29 (18%), by 1.12 eV at most, and only a higher one for 25. It found one for 1 of the 2 that had none.", "In 14 random cases with no spin in the narrower cells, VASP's r²SCAN+rVV10 gave the saddles' heights over their two ends within 0.008 eV of this program's on average (1.0% of their mean size), and 0.04 eV at worst."], "search": "The learned potential PET-MAD relaxed 32 starts, and then 16 changes to the lowest. Another learned potential relaxed the lowest again, with more starts. DFT relaxed 4 of the proposed structures.", "reaction": "SiH4(g) → SiH3* + 0.5 H2(g)", "its_energy_eV": {"covered": {"rev-vdW-DF2": -0.54, "r²SCAN+rVV10": -0.54, "optB88-vdW": -0.55, "RPBE": -0.05, "range": "0.50 eV, 119% of their mean size (0.01 eV without RPBE)", "signs": "agree"}, "clean": {"rev-vdW-DF2": -1.18, "r²SCAN+rVV10": -1.31, "optB88-vdW": -0.98, "RPBE": -0.67}}, "rise_from_the_clean_face_eV": {"rev-vdW-DF2": 0.64, "r²SCAN+rVV10": 0.78, "optB88-vdW": 0.43, "RPBE": 0.62, "range": "0.35 eV, 57% of their mean size (0.35 eV without RPBE)", "signs": "agree"}, "in_rev-vdW-DF2": {"bonded": "Si to 1 Si", "bonded_on_the_clean_face": "Si to 2 Mo and 2 Si; H to 1 Mo (×2)", "bonds_to_the_slab_Å": {"Si1–Si(l)": [2.36]}, "own_bonds_Å": {"Si1–H2": 1.5, "Si1–H3": 1.49, "Si1–H4": 1.5}, "bader_charge_e": 0.09, "bader_charges_e": {"Si1": 2.02, "H2": -0.64, "H3": -0.65, "H4": -0.65}, "work_function_eV": {"the_layer_alone": 4.7, "with_it": 4.67}, "wavenumbers_cm-1": "65 79 144 280 480 490 823 893 904 2126 2141 2150", "structure_Å": "Si1 0.00 0.00 3.98; H2 -0.49 -0.87 5.09; H3 -0.87 1.21 3.88; H4 1.41 0.42 4.27; Si(l) -0.16 -1.30 2.02"}, "doubts": ["Some of these results are doubtful; see the notes after them."], "notes_on_the_results": {"doubts": ["SiH3* moves distant atoms of the slab or the layer by up to 0.58 Å, so its energy may include a change of the face itself."]}, "run_times": ["a search for a fragment's layers with the learned potential PET-MAD (104 atoms): 2,033 s on 16 vCPUs (AMD EPYC).", "anneals by molecular dynamics, and relaxations with a learned potential, and not DFT (92 atoms): 119 s on one shared H100.", "relaxations with a learned potential, and not DFT, 2 runs (92 to 96 atoms): 2 to 9 s each on one shared H100.", "rev-vdW-DF2 relaxation of a slab in our DFT code, 9 runs (92 to 96 atoms): 88 to 457 s each on 16 vCPUs (AMD EPYC).", "rev-vdW-DF2 single point on a slab in our DFT code, with a search for lower electronic states, 4 runs (92 to 96 atoms): 17 to 721 s each on 16 vCPUs (AMD EPYC, Intel Xeon).", "a search for a fragment's poses with the learned potential PET-MAD (96 atoms): 182 s on 16 vCPUs (AMD EPYC).", "r²SCAN+rVV10 single point on a slab in our DFT code, with a search for lower electronic states, 2 runs (92 to 96 atoms): 210 to 345 s each on 16 vCPUs (Intel Xeon).", "optB88-vdW single point on a slab in our DFT code, with a search for lower electronic states, 2 runs (92 to 96 atoms): 45 to 67 s each on 16 vCPUs (AMD EPYC).", "RPBE single point on a slab in our DFT code, with a search for lower electronic states, 2 runs (92 to 96 atoms): 56 to 129 s each on 16 vCPUs (AMD EPYC, Intel Xeon).", "rev-vdW-DF2 force constants of an adsorbate by finite differences in our DFT code (96 atoms): 802 s on 16 vCPUs (Intel Xeon)."]}